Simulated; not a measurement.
{"material": "amorphous Ta₄₈Ti₃₁Ni₂₁", "nominal_atomic_percent": {"Ni": 21.0, "Ta": 48.0, "Ti": 31.0}, "how_its_cells_were_made": "The learned potential PET-MAD-S 1.6 cooled 6 melts of about 100 atoms (starting temperature 2200 to 2300 K) at 17 to 55 K/ps, with its pressure corrected to DFT's, to 45% of their starting temperature, and then to 300 K in a few ps. VASP, in r²SCAN at one k-point, without spin, then relaxed each glass's atoms and volume at 0 K. So fast a quench leaves more disorder than a real glass has, and the composition may really crystallise or unmix.", "cell": "Number 2 of 6. One cell's values scatter about the glass's.", "atoms_in_the_cell": {"Ni": 21, "Ta": 48, "Ti": 31}, "structure": {"method": "A learned potential's quench, relaxed in r²SCAN by VASP.", "cubic_cell_side_angstrom": 11.777, "positions_angstrom": {"Ni": [[3.64, 8.4, 9.73], [9.72, 1.39, 6.91], [3.51, 10.98, 9.3], [10.33, 7.44, 11.21], [11.17, 4.3, 8.81], [9.22, 6.03, 4.48], [8.66, 0.82, 4.79], [7.18, 1.24, 8.26], [2.18, 2.85, 0.63], [11.31, 3.47, 6.43], [6.1, 0.7, 5.24], [3.18, 3.99, 8.5], [0.09, 2.93, 4.13], [2.47, 6.74, 8.33], [9.26, 5.87, 8.98], [0.5, 7.25, 6.8], [9.89, 9.73, 2.6], [2.76, 10.61, 1.97], [5.48, 5.77, 0.84], [8.35, 10.18, 8.8], [7.44, 6.4, 2.7]], "Ta": [[1.36, 4.55, 10.38], [3.24, 11.67, 5.16], [4.86, 0.14, 2.85], [3.56, 0.81, 0.39], [5.54, 7.3, 5.15], [10.08, 10.47, 4.94], [0.14, 0.72, 5.46], [0.56, 11.56, 10.07], [4.58, 3.1, 2.05], [1.62, 7.28, 11.02], [1.54, 7.24, 2.63], [2.45, 10.06, 11.31], [3.47, 9.01, 3.89], [0.62, 10.52, 3.21], [9.59, 0.79, 9.47], [2.08, 2.66, 5.91], [8.23, 8.31, 4.48], [6.12, 8.4, 2.39], [6.71, 4.64, 4.16], [4.51, 2.57, 4.58], [4.29, 6.06, 3.17], [5.99, 10.13, 4.76], [0.76, 0.44, 0.95], [4.73, 3.31, 11.08], [5.9, 7.74, 11.16], [8.27, 6.49, 0.34], [5.38, 10.36, 0.51], [4.46, 4.83, 6.19], [1.17, 9.69, 5.81], [9.08, 2.01, 0.95], [11.4, 2.36, 11.02], [0.19, 1.93, 8.23], [10.52, 1.03, 2.99], [0.06, 9.02, 0.8], [9.96, 8.47, 7.08], [7.25, 2.12, 3.23], [8.95, 3.49, 8.1], [5.24, 6.92, 8.17], [6.91, 5.25, 10.05], [5.79, 9.69, 9.36], [6.91, 8.75, 6.97], [3.63, 8.03, 1.0], [11.69, 5.78, 0.88], [1.24, 9.07, 8.63], [9.32, 3.34, 5.01], [7.46, 5.72, 6.8], [2.88, 5.22, 0.91], [11.65, 5.36, 4.2]], "Ti": [[11.47, 6.68, 9.18], [11.06, 10.95, 7.7], [9.96, 7.41, 2.3], [5.82, 3.79, 8.45], [7.66, 11.31, 10.94], [1.29, 4.97, 7.3], [9.46, 4.46, 2.4], [3.96, 5.82, 10.19], [2.53, 6.82, 5.41], [9.72, 4.43, 11.04], [7.77, 11.13, 2.56], [10.36, 9.55, 10.0], [7.11, 3.98, 1.03], [6.96, 2.75, 6.26], [8.19, 11.24, 6.74], [2.1, 1.46, 3.13], [10.29, 5.72, 6.66], [8.3, 9.09, 0.44], [6.34, 1.25, 0.76], [2.08, 11.68, 7.57], [5.32, 0.81, 9.95], [10.05, 11.25, 0.55], [7.57, 2.52, 10.44], [2.33, 4.36, 3.62], [4.26, 1.93, 7.41], [5.4, 11.37, 7.32], [8.0, 7.77, 9.32], [11.34, 8.02, 4.52], [3.78, 9.13, 6.84], [2.46, 1.95, 9.85], [0.19, 3.28, 1.79]]}}, "density": {"method": "The volume that VASP's r²SCAN gave after the learned potential's quench.", "known_error": "Against 31 measured amorphous metals it was 3% high on average, and its root-mean-square error in a change was 9%.", "g_per_cm3": 11.6}, "resistivity": {"method": "Calculated by the Kubo–Greenwood formula, in r²SCAN without spin, by our plane-wave PAW DFT code, at 500 eV on a shifted 3×3×3 mesh. The formula's delta function is broadened to a half-width of 0.1 eV at 1/e of its height. The conductivity is averaged over the axes. The structure is VASP's relaxed one, with no thermal motion, so the temperature enters only by the Fermi function. Spin–orbit coupling, localisation beyond the cell, and a real sample's impurities, voids and surfaces are left out.", "known_error": "It narrowly missed our bar on 93 measured amorphous metals with under 40% of Mn, Fe and Co. It was about 10% low on average, and the root-mean-square error of the logarithm was 26% (32% among films), against 53% for one constant. By a split made afterwards, the 71 that are based on transition metals give 21% against 28%, with 83% of clearly different pairs in the right order, where our bar is 85%. All ten that measure over 300 µΩ cm came out at 0.4 to 0.7 of that. Only one of the 93 held nitrogen, and none was a boride or phosphide of an early transition metal.", "at_300_k_microohm_cm": 158.0, "at_other_broadenings_microohm_cm": {"0.05 eV": 158.0, "0.2 eV": 154.0, "0.4 eV": 151.0}, "notes_on_the_results": {"cautions": ["Among the checked alloys that were calculated at 100 to 200 µΩ cm, one constant did as well as this method (22%), so a small difference from another such alloy may not be real."]}}, "density_of_states": {"method": "Our sums over the same levels, in r²SCAN without spin, by our plane-wave PAW DFT code, each broadened by exp(−x²/s²) with s = 0.15 eV, and counting both spins.", "known_error": "It wasn't checked against measurements. A measured Sommerfeld coefficient is larger than the bare one, by the electrons' coupling to vibrations and spins.", "at_the_fermi_level_per_ev_and_atom": 0.95}, "run_times": ["r²SCAN ground state and Kubo–Greenwood sums in our DFT code (100 atoms): 383 s on 16 vCPUs (AMD EPYC)."]}